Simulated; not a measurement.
{"formula": "La2Pd4Zn3Al", "space_group": "P-4m2", "property": "Bader charges", "method": {"name": "r²SCAN, with Bader's analysis of the density", "program": "our DFT code", "known_error": "In our tests on over 100 crystals, our DFT code's and VASP's mean charges of an element differed by 0.01 e in the median, and by about 0.3 e at most, in perchlorates, where our DFT code's match a calculation with all the electrons."}, "notes": ["Sites are numbered by element in the order of the structure's list, and are given only where an element's atoms differ by 0.05 e or more.", "A Bader charge is not an oxidation state: in a salt it's usually smaller, and in an alloy it also counts how the atoms share the space.", "Our own script averages the atoms' charges, and gives any maximum of the density on a bond between two like atoms of a non-metal or metalloid to those atoms.", "Electrons between the atoms, as in an electride, count as an atom's unless the density has a maximum there."], "values": {"mean_charges_e": {"La": 1.59, "Pd": -1.18, "Zn": 0.07, "Al": 1.34}, "charges_of_unlike_sites_e": {"Pd1": -0.7, "Pd2": -0.72, "Pd3": -1.66, "Zn1": 0.11, "Zn2": 0.05}, "mean_basin_volumes_Å3": {"La": 22.3, "Pd": 23.4, "Zn": 15.0, "Al": 10.6}}, "structure": {"cell": {"a": 4.301, "c": 10.472}, "sites": [["La", "2g", 0, 0.5, 0.2446], ["Pd", "1a", 0, 0, 0], ["Pd", "1b", 0.5, 0.5, 0], ["Pd", "2g", 0, 0.5, 0.6299], ["Zn", "1c", 0.5, 0.5, 0.5], ["Zn", "2g", 0, 0.5, 0.872], ["Al", "1d", 0, 0, 0.5]], "relaxed_in": "r²SCAN", "starting_structure": "a calculated one from the Alexandria database"}, "ground_state": {"method": "r²SCAN", "program": "our DFT code", "energy_above_hull_meV_per_atom": 37, "magnetic_order": "none"}, "run_times": {"this_property": ["Our DFT code, r²SCAN single point with Bader charges (10 atoms, 432 k-points): 40 s on 4 vCPUs (AMD EPYC)."]}}